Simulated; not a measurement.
{"formula": "Ba3CrNp2O9", "space_group": "Cm", "property": "altermagnetism and spin splitting", "method": {"name": "r²SCAN+U (U = 1 eV on Cr and 1 eV on Np)", "program": "dft", "known_error": "Its classing of a given order agreed with a second analysis for all 137 antiferromagnets in our tests, so it is as sure as the calculated order and structure."}, "notes": ["The values leave out spin–orbit coupling.", "The remaining notes are on the crystal's structure and ground state.", "The moments on neptunium are the spins alone, without the orbital moment, which opposes the spin and is usually as large or larger. The real moments on neptunium, and their order, may be quite different, or they may vanish.", "In our tests on oxides, the gap in r²SCAN with a U missed measured ones by 0.5 eV on average, and was about as often too wide as too narrow.", "With spin–orbit coupling a gap in r²SCAN+U is usually too narrow, so it needn't be nearer the real one than the gap without.", "r²SCAN+U can choose the wrong magnetic order, or give one to a crystal that really has none.", "With a U, an order of the d orbitals can distort a crystal far more than it really does."], "structure": {"cell": {"a": 10.4, "b": 5.982, "c": 7.386, "beta": 90.17}, "sites": [["Ba", "2a", 0, 0, 0], ["Ba", "2a", 0.3318, 0, 0.3141], ["Ba", "2a", 0.6655, 0, 0.6551], ["Cr", "2a", 0.6656, 0, 0.1591], ["Np", "2a", 0.3329, 0, 0.8394], ["Np", "2a", 0.9993, 0, 0.4751], ["O", "2a", 0.1694, 0, 0.6633], ["O", "2a", 0.5033, 0, 0.9982], ["O", "2a", 0.823, 0, 0.3128], ["O", "4b", 0.0871, 0.2637, 0.3126], ["O", "4b", 0.2456, 0.2561, 0.9976], ["O", "4b", 0.4167, 0.245, 0.6652]], "relaxed_in": "r²SCAN+U (U = 1 eV on Cr and 1 eV on Np)", "starting_structure": "a calculated one from the Alexandria database"}, "values": {"is_altermagnet": false, "largest_spin_moment_within_a_sphere_μB": 2.54}, "ground_state": {"method": "r²SCAN+U", "program": "dft", "energy_above_hull_meV_per_atom": 28, "magnetic_order": "antiferromagnetic"}, "notes_on_the_results": {"notes": ["In the calculated order, spins are opposed in all of the Cr–Np2 pairs at 4.17 Å and in all of the Cr–Np1 pairs at 4.19 Å. An element's sites are numbered as they come in the structure. The real crystal's pattern can be another.", "It isn't an altermagnet, since a translation takes one spin's atoms to the other's, which makes the two spins' bands the same at every k-point. None of the orders that were searched is one.", "The remaining notes are on the crystal's structure and ground state.", "The crystal's structure is within 0.1 Å of space group P-3m1.", "The crystal's relaxation began in space group P-3m1 with 15 atoms in the primitive cell, and didn't keep that symmetry."]}}